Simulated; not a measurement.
{"formula": "NaNpVCl6", "space_group": "P-31c", "property": "refractive index and optical absorption", "method": {"name": "r²SCAN+U+rVV10 by independent particles, moved to HSE06's gap, without excitons, local fields, phonons or spin–orbit coupling", "program": "dft", "known_error": "We have no test on magnets, and in our tests on 54 other crystals with direct gaps over 1.2 eV, it missed the refractive index measured below the gap by 3% on average."}, "notes": ["Spin–orbit coupling, which is left out, splits a partly filled f shell, and may change the gap and this spectrum markedly.", "The onsets share the error of HSE06's gap. We have no test on such magnets, and in our tests on four magnetic dioxides of actinides HSE06 missed the measured gap by 0.3 eV on average.", "The remaining notes are on the crystal's structure and ground state.", "A partly filled 5f shell has several states in r²SCAN, and a calculation can end in one that is up to 0.1 eV per atom above the lowest, with another gap and another ranking of the magnetic orders.", "The ground state's moments on neptunium are the spins alone, without the orbital moments that spin–orbit coupling brings. The real moments on neptunium, and their order, may be quite different, or they may vanish.", "r²SCAN puts the filled 5f levels of neptunium too high and the empty ones too low, so the real gap may be much wider than r²SCAN's, as it was by 1.5 to 2 eV in our tests of three dioxides.", "With spin–orbit coupling a gap in r²SCAN+U+rVV10 is usually too narrow, so it needn't be nearer the real one than the gap without.", "r²SCAN+U+rVV10 can choose the wrong magnetic order, or give one to a crystal that really has none."], "caution": "Some of these results are doubtful; see the notes after them.", "structure": {"cell": {"a": 6.662, "c": 12.017}, "sites": [["Na", "2b", 0, 0, 0], ["Np", "2c", "1/3", "2/3", 0.25], ["V", "2d", "2/3", "1/3", 0.25], ["Cl", "12i", 0.0287, 0.3622, 0.6284]], "relaxed_in": "r²SCAN+U+rVV10 (U = 1 eV on V)", "starting_structure": "a calculated one from the Alexandria database"}, "values": {"refractive_index_at_long_wavelengths": 1.75, "electronic_permittivity": 3.06, "refractive_index_at_589_nm": 1.78, "refractive_index_at_589_nm_by_polarisation": {"across c": 1.8, "along c": 1.74}, "birefringence_at_long_wavelengths": 0.062, "birefringence_at_589_nm": 0.071, "abbe_number": 39, "onset_of_direct_absorption_at_1_per_μm_eV": 4.45, "onset_above_band_gap_eV": 0.67, "onset_of_direct_absorption_at_10_per_μm_eV": 4.97, "direct_absorption_at_589_nm_per_μm": 0, "efficiency_of_an_ideal_solar_cell_0.5_μm_thick_by_direct_absorption_percent": 0.0}, "ground_state": {"method": "r²SCAN+U+rVV10", "program": "dft", "energy_above_hull_meV_per_atom": 58, "magnetic_order": "antiferromagnetic"}, "notes_on_the_results": {"notes": ["Every transition is moved up by 1.90 eV, which makes the least direct gap 3.80 eV, as in HSE06. The band gap in HSE06 is 3.78 eV, and without phonons nothing is absorbed between the two.", "The transition across r²SCAN+U+rVV10's least direct gap is forbidden or nearly so: its Kane energy 2|p|²/m is under 0.01 eV. No transition at that point up to 3.0 eV higher has a mean Kane energy of 1 eV.", "Direct absorption that is under 1 per μm, but can still matter in a thick piece, begins at the least direct gap of 3.80 eV.", "Some polarisation reaches 1 per μm at 3.96 eV, but from 4.00 to 4.41 eV none does, and only at 4.84 eV do they all. By axis, it is first reached at 4.44 eV across c and 4.77 eV along c. In between, the strongest absorption falls back to 0.05 per μm, at 4.30 eV.", "Up to 11 eV, the mean ε₂, smoothed by 0.1 eV, has peaks of 1.6 at 5.2 eV, 0.50 at 6.3 eV and 4.0 at 9.4 eV.", "The shift exceeds the gap that it corrects, so the strength of the absorption near the edge is uncertain. Where that absorption is strong, the index is uncertain too, even at long wavelengths. In a magnet one shift for all transitions is crude, and those within an ion's own shell, which colour many such crystals, are missing. Its magnetic order, with its orbitals, has less symmetry than the given structure, and so adds to any difference between polarisations. Domains, or warmth, would average that part out. With Np, spin–orbit coupling could lower the edge by anything from almost nothing to about 1.2 eV, and no value from this spectrum is corrected for that. If p, d or f levels of Np form a band edge, spin–orbit coupling mixes them, which can brighten a weak or forbidden transition, though not one that parity forbids, and can shrink the spread between polarisations. r²SCAN+U+rVV10 misplaces the f levels of Np, so the transitions from or to them are unreliable.", "The order of its spins splits polarisations that the given structure makes alike, so the spread of the onsets is unsure, and the birefringence may owe something to that order.", "A weaker band lies below the main absorption, and the onset at 1 per μm may be either's.", "The remaining notes are on the crystal's structure and ground state.", "In its magnetic order, a distortion strains the crystal by up to 0.9% and shifts atoms by up to 0.03 Å, which is averaged out in the structure that is given.", "The ground state's band edges weren't searched for again with spin–orbit coupling, so its gap with that may be too wide."]}, "run_times": {"this_property": ["HSE06 single point with band energies, 2 runs (36 atoms, 6 k-points, bands at 6 k-points, spin-polarised): 22 to 27 min each on 32 vCPUs (Intel Xeon).", "PBEsol+U single point, with its SCF unconverged (36 atoms, 6 k-points, spin-polarised): 3.6 min on 4 vCPUs (Intel Xeon).", "PBEsol+U single point, 2 runs (36 atoms, 6 k-points, spin-polarised): 51 s to 24 min each on 4 vCPUs (Intel Xeon).", "PBEsol+U search for the lowest filling of the orbitals (36 atoms, 6 k-points, spin-polarised, light settings): 3.6 min on 4 vCPUs (Intel Xeon).", "r²SCAN+U+rVV10 single point with independent-particle optics, 2 runs (36 atoms, 54 k-points, spin-polarised): 6.4 min (1 k-point for the optics, 131 empty bands) and 2.5 h (234 empty bands, k·p interpolation between the k-points) on 16 vCPUs (Intel Xeon).", "Together these used 70 vCPU-hours."]}}